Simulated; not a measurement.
{"formula": "GaCrF4", "space_group": "C2/c", "property": "Bader charges", "method": {"name": "r²SCAN+U (U = 1 eV on Cr), with Bader's analysis of the density", "program": "our DFT code", "known_error": "In our tests on over 100 crystals, our DFT code's and VASP's mean charges of an element differed by 0.01 e in the median, and by about 0.3 e at most, in perchlorates, where our DFT code's match a calculation with all the electrons."}, "notes": ["A Bader charge is not an oxidation state: in a salt it's usually smaller, and in an alloy it also counts how the atoms share the space.", "Our own script averages the atoms' charges, and gives any maximum of the density on a bond between two like atoms of a non-metal or metalloid to those atoms.", "The remaining notes are on the crystal's structure and ground state.", "In our tests on five chlorides and bromides, the gap in r²SCAN with a U was up to 1.5 eV too narrow. We have tested no fluoride, whose gap may be several eV too narrow.", "r²SCAN+U can choose the wrong magnetic order, or give one to a crystal that really has none."], "structure": {"cell": {"a": 12.758, "b": 4.884, "c": 5.392, "beta": 106.61}, "sites": [["Ga", "4e", 0, 0.2454, 0.25], ["Cr", "4c", 0.25, 0.25, 0], ["F", "8f", 0.107, 0.1007, 0.9345], ["F", "8f", 0.2056, 0.446, 0.6756]], "relaxed_in": "r²SCAN+U (U = 1 eV on Cr)", "starting_structure": "a calculated one from the Alexandria database"}, "values": {"mean_charges_e": {"Ga": 0.91, "Cr": 2.08, "F": -0.75}, "mean_basin_volumes_Å3": {"Ga": 20.8, "Cr": 7.5, "F": 13.0}}, "ground_state": {"method": "r²SCAN+U", "program": "our DFT code", "energy_above_hull_meV_per_atom": 95, "magnetic_order": "antiferromagnetic"}, "run_times": {"this_property": ["Our DFT code, r²SCAN+U single point with Bader charges (12 atoms, 240 k-points, spin-polarised): 47 s on 16 vCPUs (AMD EPYC)."]}}